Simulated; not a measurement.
{"title": "SiH₂Cl₂(g) → SiH₂Cl* + Cl*, at the two atoms of one dimer (bare Si and bare Si) on otherwise H-covered Si₀.₅Ge₀.₅(001)-2×1, strained to the lattice of Si (−2.0%)", "sort": "dissociative adsorption", "process": "epitaxy on Si₀.₅Ge₀.₅ from the vapour, or its doping, pretreatment or contamination", "equation": "SiH₂Cl₂(g) → SiH₂Cl* + Cl*", "surface": "H-covered Si₀.₅Ge₀.₅(001)-2×1, strained to the lattice of Si (−2.0%): rows of dimers, eight to a cell. Each dangling bond bears H, except at the reacting site. The site is the two atoms of one dimer (Si and Si), which are bare. What it costs to uncover a site isn't counted. In the equation, * marks a group on the surface.", "molecules": ["dichlorosilane"], "series": [{"series": "dissociative adsorption, as the crystal changes (reaction: SiH₂Cl₂(g) → SiH₂Cl* + Cl*; face: (001)-2×1; cover of the other sites: H; strain: that of growth on Si; at the two atoms of one dimer (bare Si and bare Si))", "what_changes": "the crystal", "here": "Si₀.₅Ge₀.₅"}, {"series": "dissociative adsorption, as the reaction changes (crystal: Si₀.₅Ge₀.₅; face: (001)-2×1; cover of the other sites: H; strain: that of growth on Si; at the two atoms of one dimer (bare Si and bare Si))", "what_changes": "the reaction", "here": "SiH₂Cl₂(g) → SiH₂Cl* + Cl*"}, {"series": "dissociative adsorption, as the site's atoms change (reaction: SiH₂Cl₂(g) → SiH₂Cl* + Cl*; crystal: Si₀.₅Ge₀.₅; face: (001)-2×1; cover of the other sites: H; site: the two atoms of one dimer; strain: that of growth on Si)", "what_changes": "the site's atoms", "here": "at the two atoms of one dimer (bare Si and bare Si)"}, {"series": "dissociative adsorption, as the strain changes (reaction: SiH₂Cl₂(g) → SiH₂Cl* + Cl*; crystal: Si₀.₅Ge₀.₅; face: (001)-2×1; cover of the other sites: H; at the two atoms of one dimer (bare Si and bare Si))", "what_changes": "the strain", "here": "that of growth on Si"}], "method": {"slab": "The slab has 7 atomic layers, and was built, before its strain, at the weighted mean of the r²SCAN+rVV10 lattice constants of Si and Ge. Its atoms are in one fixed random arrangement, apart from the site's, and other arrangements would give other values. Its lowest two layers are held, as is the underside's ending of H. The top's reconstruction and cover were chosen, and weren't tested against others. For this record DFT relaxed all but the 64 held atoms of the slab's 158 (Ge₅₅Si₅₇H₄₆), in a periodic cell of 15.37 by 15.37 Å at 90° (2.36 nm²) that is 27.5 Å high.", "dft": "Plane-wave PAW DFT in our DFT code, with a cutoff of 510 eV (around which the plane waves fade out), the single k-point (0.25, 0.25), Gaussian smearing of 0.02 eV and a dipole correction. Each gas is one molecule in a box, at the same cutoff. Structures were converged on r²SCAN+rVV10's own forces, to 0.03 eV/Å unless a doubt says otherwise, by our optimiser, in which a learned potential only chooses the next point. Each energy is then a single point with a search for lower electronic states, magnetic ones included. The values in HSE06-D3(BJ), rev-vdW-DF2, RPBE and ωB97M-V are such single points on r²SCAN+rVV10's structures, and not those methods' own minima or saddles. RPBE has no dispersion term, so can put a state that dispersion binds, as it does a large adsorbed molecule, far too high.", "search": "Paths were searched with the potential PET-MAD (PET-MAD-S 1.6, learned from r²SCAN without spin), with D3(BJ) added. From 2 choices of reacting atoms it relaxed 112 poses with the bonds half made, tried to climb from 20 of them to saddles, and drove the bonds from 10 other starts, and found 9 paths, repeats included. 6 of the lowest paths were then tried in DFT. The record gives one that runs downhill from the gas if there is one, and otherwise the lowest, preferring those without side reactions. Each saddle has a negative curvature in DFT, and was followed down on both sides. A lower path, or another reaction altogether, may exist. Any barrier between the gas and the path's start wasn't searched for in DFT.", "zero_point_terms": "They are harmonic, from the vibrations of 11 atoms at and around the reacting bonds, with all the others held. Each is for r²SCAN+rVV10's own states, and needn't suit a method whose value is between others.", "warnings": "The optimiser's points go through the program's interface for dynamics, which can warn of a trajectory's energy whenever the search jumps to an unrelated structure. A real change of electronic state at a given structure shows against its single point, and is then listed as a doubt."}, "known_errors": ["This sort of step missed our check against measurements. Against 3 measured activation energies of hydrides' and HCl's sticking on Si(001) and Ge(001), with zero-point terms added and the lowest of our mechanisms for each, r²SCAN+rVV10 was off by 0.33 eV on average (98% of their mean size), and too low in each. On the same structures the error was 0.26 eV (77%) in HSE06-D3(BJ), 0.21 eV (62%) in rev-vdW-DF2, 0.19 eV (57%) in RPBE. An apparent activation energy of sticking is only a rough measure of the saddle's energy from the gas.", "In 94 random steps of this kind, a second search with two to four times the tries found a path more than 0.1 eV lower, or one with no barrier, in 6, where barriers averaged 1.0 eV. Six slower ones hadn't ended, and neither search can find a mechanism that wasn't among its routes.", "On our structures, mostly of non-metals, VASP's single points repeated 133 of r²SCAN+rVV10's barriers to 0.008 eV on average (1% of their mean size), and 159 reaction energies to 0.012 eV (1%). A finer k-mesh moved such values by under 0.01 eV on average (under 1%), and by 0.17 eV at most.", "Energies are electronic ones, extrapolated to no smearing, with no zero-point, thermal or entropy terms and no spin–orbit coupling. They hold for this slab and coverage, and the slab's size wasn't varied for this case."], "reacting_bonds": {"site_and_mechanism": "SiH₂Cl goes to a surface Si atom and Cl to the other", "bonds_to_form": ["Si159–Si11", "Cl160–Si12"], "bonds_to_break": ["Si159–Cl160"]}, "outcome": "One saddle was found on the path.", "values": [{"quantity": "barrier", "definition": "The energy of the saddle less that of the path's start.", "eV": {"r²SCAN+rVV10": 0.07, "HSE06-D3(BJ)": 0.04, "rev-vdW-DF2": 0.12, "RPBE": 0.11, "ωB97M-V": 0.13}, "agreement": "The slab's 4 methods with dispersion span 0.09 eV.", "zero_point_term_to_add_eV": {"r²SCAN+rVV10": -0.01}}, {"quantity": "saddle's energy from the gas", "definition": "The energy of the saddle less that of the reactants apart. It's negative where the saddle lies below the gas's level.", "eV": {"r²SCAN+rVV10": -0.32, "HSE06-D3(BJ)": -0.5, "rev-vdW-DF2": -0.25, "RPBE": 0.26, "ωB97M-V": -0.4}, "agreement": "The slab's 4 methods with dispersion agree on the sign, and span 0.25 eV, or 78% of r²SCAN+rVV10's value. RPBE, without dispersion, has the opposite sign to r²SCAN+rVV10.", "zero_point_term_to_add_eV": {"r²SCAN+rVV10": 0.0}}, {"quantity": "reverse barrier", "definition": "The energy of the saddle less that of the path's end.", "eV": {"r²SCAN+rVV10": 2.06, "HSE06-D3(BJ)": 2.06, "rev-vdW-DF2": 1.9, "RPBE": 1.83, "ωB97M-V": 2.09}, "agreement": "The slab's 4 methods with dispersion span 0.19 eV, or 9% of r²SCAN+rVV10's value.", "zero_point_term_to_add_eV": {"r²SCAN+rVV10": -0.02}}, {"quantity": "largest rise", "definition": "Each method's own largest rise from one state to a later one, between the reactants and the products, among the states that it calculated. In r²SCAN+rVV10 it's from the path's start to the saddle.", "eV": {"r²SCAN+rVV10": 0.07, "HSE06-D3(BJ)": 0.04, "rev-vdW-DF2": 0.12, "RPBE": 0.26, "ωB97M-V": 0.13}, "agreement": "The slab's 4 methods with dispersion span 0.09 eV.", "zero_point_term_to_add_eV": {"r²SCAN+rVV10": -0.01}}, {"quantity": "adsorption energy", "definition": "The energy of the path's start less that of the reactants apart. It's negative where the gas binds, before it reacts. Only places near the reacting sites were searched.", "eV": {"r²SCAN+rVV10": -0.39, "HSE06-D3(BJ)": -0.53, "rev-vdW-DF2": -0.37, "RPBE": 0.15, "ωB97M-V": -0.53}, "agreement": "The slab's 4 methods with dispersion agree on the sign, and span 0.16 eV, or 41% of r²SCAN+rVV10's value. RPBE, without dispersion, has the opposite sign to r²SCAN+rVV10.", "zero_point_term_to_add_eV": {"r²SCAN+rVV10": 0.01}}, {"quantity": "reaction energy", "definition": "The energy of the path's end less that of the reactants apart. It's negative where the step releases energy. The product is the minimum in which this path ends, and may not be the lowest.", "eV": {"r²SCAN+rVV10": -2.38, "HSE06-D3(BJ)": -2.56, "rev-vdW-DF2": -2.15, "RPBE": -1.57, "ωB97M-V": -2.49}, "agreement": "The slab's 4 methods with dispersion agree on the sign, and span 0.41 eV, or 17% of r²SCAN+rVV10's value. RPBE, without dispersion, has the same sign as r²SCAN+rVV10.", "zero_point_term_to_add_eV": {"r²SCAN+rVV10": 0.02}}], "rate_constants": {"about": "log₁₀ of rates in s⁻¹ over one saddle at one site, by harmonic transition-state theory. Each takes its method's energies, and r²SCAN+rVV10's quantum vibrations of the atoms that the zero-point terms cover, with those under 50 cm⁻¹ raised to that. The spread is that of the methods with dispersion. It isn't the whole error, since tunnelling, other paths, anharmonic motion and the other atoms' entropy are left out. None is given where a barrier is too low for the theory, or from a molecule that the method binds by under 3kT. They haven't been checked against measurements, and aren't rates of growth or etching.", "tables": [{"of": "From the gas over the saddle. It's for a free site and an ideal gas at 1 Torr, and holds while adsorbed molecules mostly desorb again. None is given where they would mostly fill the site.", "rates": [{"celsius": 400, "log10_per_second": {"r²SCAN+rVV10": 2.9, "HSE06-D3(BJ)": 4.3, "rev-vdW-DF2": 2.5, "RPBE": -1.4, "ωB97M-V": 3.6}, "spread_in_decades": 1.8}, {"celsius": 600, "log10_per_second": {"r²SCAN+rVV10": 2.6, "HSE06-D3(BJ)": 3.6, "rev-vdW-DF2": 2.2, "RPBE": -0.7, "ωB97M-V": 3.1}, "spread_in_decades": 1.4}, {"celsius": 800, "log10_per_second": {"r²SCAN+rVV10": 2.4, "HSE06-D3(BJ)": 3.3, "rev-vdW-DF2": 2.1, "RPBE": -0.3, "ωB97M-V": 2.8}, "spread_in_decades": 1.2}, {"celsius": 1000, "log10_per_second": {"r²SCAN+rVV10": 2.3, "HSE06-D3(BJ)": 3.1, "rev-vdW-DF2": 2.1, "RPBE": 0.1, "ωB97M-V": 2.7}, "spread_in_decades": 1.0}]}, {"of": "From the path's start over the saddle. The molecule can desorb instead, so this doesn't rank gases by how readily they react.", "rates": [{"celsius": 400, "log10_per_second": {"r²SCAN+rVV10": 11.2, "HSE06-D3(BJ)": null, "rev-vdW-DF2": 10.9, "RPBE": null, "ωB97M-V": 10.8}}, {"celsius": 600, "log10_per_second": {"r²SCAN+rVV10": 11.3, "HSE06-D3(BJ)": null, "rev-vdW-DF2": 11.1, "RPBE": null, "ωB97M-V": 11.0}}, {"celsius": 800, "log10_per_second": {"r²SCAN+rVV10": 11.4, "HSE06-D3(BJ)": null, "rev-vdW-DF2": 11.2, "RPBE": null, "ωB97M-V": 11.1}}, {"celsius": 1000, "log10_per_second": {"r²SCAN+rVV10": 11.5, "HSE06-D3(BJ)": null, "rev-vdW-DF2": 11.3, "RPBE": null, "ωB97M-V": 11.2}}]}, {"of": "Backwards from the path's end over the saddle.", "rates": [{"celsius": 400, "log10_per_second": {"r²SCAN+rVV10": -3.1, "HSE06-D3(BJ)": -3.1, "rev-vdW-DF2": -1.8, "RPBE": -1.3, "ωB97M-V": -3.3}, "spread_in_decades": 1.5}, {"celsius": 600, "log10_per_second": {"r²SCAN+rVV10": 0.5, "HSE06-D3(BJ)": 0.5, "rev-vdW-DF2": 1.4, "RPBE": 1.8, "ωB97M-V": 0.3}, "spread_in_decades": 1.1}, {"celsius": 800, "log10_per_second": {"r²SCAN+rVV10": 2.7, "HSE06-D3(BJ)": 2.7, "rev-vdW-DF2": 3.4, "RPBE": 3.8, "ωB97M-V": 2.5}, "spread_in_decades": 0.9}, {"celsius": 1000, "log10_per_second": {"r²SCAN+rVV10": 4.2, "HSE06-D3(BJ)": 4.2, "rev-vdW-DF2": 4.9, "RPBE": 5.1, "ωB97M-V": 4.1}, "spread_in_decades": 0.8}]}]}, "states": {"about": "All of these are r²SCAN+rVV10's, unless a key names another method. An atom's number is its place in the cell, and a bonded neighbour is any atom within about 1.3 times the sum of the covalent radii, which at a saddle can be a mere contact. Energies count from the surface before the step, with any arriving gas far away. An imaginary wavenumber is from DFT's curvature along a direction that the optimiser's model gave, so its size is a lower limit. Stiff vibrations are the harmonic ones above 1300 cm⁻¹, of the atoms around the reacting bonds alone. Bader's charges are left out where their basins were doubtful, and on a slab with covalent bonds between like atoms, where their signs can mislead. Löwdin's are on another scale, and are too positive by the electrons that their orbitals miss, as their mean shows. A slab's gap and edges are those of the whole thin slab at its k-points, surface states and underside included, so they aren't the material's own. Those points omit Γ, so they can overstate even the slab's gap, and serve only to compare states. Where a molecule has no bound empty level, its LUMO is a state of its box. The dipole is the whole cell's, and is positive where its positive end is on top.", "in_order": [{"state": "the surface before the step", "is": "a minimum", "bonded_neighbours_Å": {"Si11": "Si12 2.31, Si27 2.37, Ge23 2.42", "Si12": "Si11 2.31, Ge24 2.34, Ge28 2.35"}, "loewdin_charges_e": {"Si11": -0.12, "Si12": 0.27, "mean of all atoms": 0.03}, "gap_eV": {"r²SCAN+rVV10": 1.24, "HSE06-D3(BJ)": 1.64}, "band_edges_from_the_vacuum_eV": {"r²SCAN+rVV10": {"highest_filled": -5.06, "lowest_empty": -3.81}, "HSE06-D3(BJ)": {"highest_filled": -5.25, "lowest_empty": -3.61}}, "dipole_e_Å": 0.16}, {"state": "the arriving gas", "is": "a molecule of SiH₂Cl₂", "lengths_Å": {"Si159–Cl160": 2.04}, "stiff_vibrations_per_cm": [2268, 2280], "bonded_neighbours_Å": {"Si159": "H162 1.47, H163 1.47, Cl160 2.04, Cl161 2.04", "Cl160": "Si159 2.04"}, "loewdin_charges_e": {"Si159": 0.97, "Cl160": -0.24, "mean of all atoms": 0.07}, "homo_lumo_gap_eV": {"r²SCAN+rVV10": 7.38, "HSE06-D3(BJ)": 8.03}}, {"state": "the path's start", "is": "a minimum", "energy_eV": -0.39, "lengths_Å": {"Si159–Si11": 3.63, "Cl160–Si12": 2.75, "Si159–Cl160": 2.09}, "stiff_vibrations_per_cm": [2283, 2314], "bonded_neighbours_Å": {"Si11": "Si12 2.35, Si27 2.38, Ge23 2.42", "Si12": "Si11 2.35, Ge24 2.35, Ge28 2.36", "Si159": "H163 1.47, H162 1.47, Cl161 2.04, Cl160 2.09", "Cl160": "Si159 2.09"}, "loewdin_charges_e": {"Si11": -0.19, "Si12": 0.3, "Si159": 0.94, "Cl160": -0.16, "mean of all atoms": 0.03}, "gap_eV": {"r²SCAN+rVV10": 1.54, "HSE06-D3(BJ)": 1.95}, "dipole_e_Å": 0.33}, {"state": "the saddle", "is": "a saddle", "energy_eV": -0.32, "lengths_Å": {"Si159–Si11": 2.98, "Cl160–Si12": 2.38, "Si159–Cl160": 2.18}, "angles_deg": {"Cl160–Si159–Si11": 83, "Si159–Cl160–Si12": 101}, "imaginary_wavenumber_per_cm": 62, "stiff_vibrations_per_cm": [2269, 2320], "bonded_neighbours_Å": {"Si11": "Si12 2.35, Si27 2.36, Ge23 2.41", "Si12": "Si11 2.35, Ge24 2.35, Ge28 2.36, Cl160 2.38", "Si159": "H162 1.46, H163 1.47, Cl161 2.09, Cl160 2.18", "Cl160": "Si159 2.18, Si12 2.38"}, "loewdin_charges_e": {"Si11": -0.19, "Si12": 0.33, "Si159": 0.86, "Cl160": -0.08, "mean of all atoms": 0.03}, "gap_eV": {"r²SCAN+rVV10": 1.8, "HSE06-D3(BJ)": 2.23}, "dipole_e_Å": 0.13}, {"state": "the path's end", "is": "a minimum", "energy_eV": -2.38, "lengths_Å": {"Si159–Si11": 2.33, "Cl160–Si12": 2.08, "Si159–Cl160": 4.03}, "stiff_vibrations_per_cm": [2199, 2220], "bonded_neighbours_Å": {"Si11": "Si159 2.33, Si27 2.35, Si12 2.40, Ge23 2.39", "Si12": "Cl160 2.08, Ge24 2.37, Ge28 2.37, Si11 2.40", "Si159": "H163 1.48, H162 1.49, Cl161 2.06, Si11 2.33", "Cl160": "Si12 2.08"}, "loewdin_charges_e": {"Si11": -0.01, "Si12": 0.42, "Si159": 0.64, "Cl160": -0.24, "mean of all atoms": 0.03}, "gap_eV": {"r²SCAN+rVV10": 1.86, "HSE06-D3(BJ)": 2.29}, "dipole_e_Å": 0.0}]}, "structures": {"about": "Positions in Å of the reacting groups and the atoms that hold them, with the vacuum along +z. The slab is periodic in its plane, so two bonded atoms may be printed a cell apart. The minima and saddles are r²SCAN+rVV10's.", "the path's start": "Si11 8.26 7.77 15.61; Si12 10.51 7.71 14.96; Ge23 7.81 5.87 14.17; Ge24 11.47 5.73 14.10; Si27 7.87 9.55 14.08; Ge28 11.45 9.63 13.96; Si159 10.24 8.60 18.54; Cl160 11.81 7.87 17.37; Cl161 11.09 9.32 20.25; H162 9.62 9.71 17.80; H163 9.37 7.47 18.87", "the saddle": "Si11 8.31 7.77 15.54; Si12 10.60 7.71 15.02; Ge23 7.80 5.86 14.16; Ge24 11.48 5.73 14.10; Si27 7.85 9.57 14.07; Ge28 11.46 9.64 13.96; Si159 9.37 7.76 18.32; Cl160 11.29 7.85 17.30; Cl161 10.18 7.75 20.24; H162 8.68 9.05 18.28; H163 8.77 6.43 18.21", "the path's end": "Si11 8.45 7.76 15.31; Si12 10.84 7.71 15.27; Ge23 7.80 5.79 14.12; Ge24 11.47 5.76 14.09; Si27 7.84 9.64 14.04; Ge28 11.46 9.61 13.99; Si159 7.63 7.76 17.50; Cl160 11.64 7.77 17.19; Cl161 8.44 9.32 18.59; H162 6.15 7.93 17.50; H163 7.97 6.50 18.20"}, "run_times": ["relaxations with the learned potential PET-MAD and D3(BJ) (158 atoms): 21 s on 8 vCPUs (AMD EPYC).", "r²SCAN+rVV10 relaxation in our DFT code, with the learned potential PET-MAD choosing the steps, 6 runs (158 to 163 atoms): 66 to 127 s each on 16 vCPUs (AMD EPYC).", "r²SCAN+rVV10 single point in our DFT code, with a search for lower electronic states, 9 runs (158 to 163 atoms): 138 to 320 s each on 16 vCPUs (AMD EPYC).", "search for the step's paths with the learned potential PET-MAD and D3(BJ) (163 atoms): 2,390 s on 16 vCPUs (AMD EPYC).", "r²SCAN+rVV10 relaxation of a molecule in our DFT code, with the learned potential PET-MAD choosing the steps (5 atoms): 17 s on 8 vCPUs (AMD EPYC).", "r²SCAN+rVV10 single point of a molecule in our DFT code, with a search for lower electronic states (5 atoms): 21 s on 8 vCPUs (AMD EPYC).", "r²SCAN+rVV10 search for saddles and their ends in our DFT code, with the learned potential PET-MAD choosing the steps (163 atoms): 1,931 s on 16 vCPUs (AMD EPYC).", "rev-vdW-DF2 single point of a molecule in our DFT code, with a search for lower electronic states (5 atoms): 11 s on 8 vCPUs (AMD EPYC).", "RPBE single point of a molecule in our DFT code, with a search for lower electronic states (5 atoms): 7 s on 8 vCPUs (AMD EPYC).", "HSE06-D3(BJ) single point of a molecule in our DFT code, with a search for lower electronic states (5 atoms): 16 s on 8 vCPUs (AMD EPYC).", "ωB97M-V single point of a molecule in our DFT code, with a search for lower electronic states (5 atoms): 42 s on 8 vCPUs (AMD EPYC).", "rev-vdW-DF2 single point in our DFT code, with a search for lower electronic states (158 atoms): 123 s on 16 vCPUs (AMD EPYC).", "RPBE single point in our DFT code, with a search for lower electronic states (158 atoms): 80 s on 16 vCPUs (AMD EPYC).", "HSE06-D3(BJ) single point in our DFT code, with a search for lower electronic states (158 atoms): 28 s on one H200.", "ωB97M-V single point in our DFT code, with a search for lower electronic states (158 atoms): 97 s on one H200.", "rev-vdW-DF2 single points on 3 structures in our DFT code, with a search for lower electronic states (163 atoms): 378 s on 16 vCPUs (AMD EPYC).", "RPBE single points on 3 structures in our DFT code, with a search for lower electronic states (163 atoms): 291 s on 16 vCPUs (AMD EPYC).", "HSE06-D3(BJ) single points on 3 structures in our DFT code, with a search for lower electronic states (163 atoms): 88 s on one H200.", "ωB97M-V single points on 3 structures in our DFT code, with a search for lower electronic states (163 atoms): 279 s on one H200.", "r²SCAN+rVV10 force constants by finite differences in our DFT code, 4 runs (158 to 163 atoms): 615 to 1,435 s each on 16 vCPUs (AMD EPYC).", "r²SCAN+rVV10 force constants by finite differences in our DFT code (5 atoms): 58 s on 8 vCPUs (AMD EPYC)."]}